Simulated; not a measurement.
{"material": "amorphous Sc₀.₉Ba₀.₁O₁.₄₅ on GaN", "family": "amorphous insulators on GaN and silicon carbide", "design": {"channel": "GaN", "host": "Sc", "guest": "Ba", "share": 0.1, "nitrogen": 0}, "what": "one periodic stack of amorphous Sc₀.₉Ba₀.₁O₁.₄₅ and GaN(0001), with two interfaces", "formula": "Ba5Ga120Sc40H18N120O74", "method": "Quenched from the melt with the learned potential PET-MAD, and partly relaxed in r²SCAN with the channel's inner planes held. The barriers use this stack's line-up, HSE06 edges for the channel, and dielectric-dependent PBE0 edges for the vibrating glass. The channel is two mirrored halves, whose backs are capped with hydrogen and face each other across a gap.", "check_against_measurements": {"summary": "Barriers for holes were compared with 18 photoemission values from three groups, mostly of simple oxides on GaN. A change of insulator within one group's values was 0.63 eV off, against 1.03 eV for predicting no change, but among the metal oxides alone it was hardly better than predicting no change. Barriers for electrons failed the same check (1.6 eV off, no better than no change), and oxynitrides, the interface's own dipole and the other properties are unchecked.", "properties": {"barrier for holes": {"bar": "missed, with an error in a change of 0.63 eV, where 0.5 was allowed and predicting no change gives 1.03", "least_change_taken_as_resolved": "0.65 eV"}}, "failed": {"barrier for electrons": "an error in a change of 1.63 eV, against a bar of 0.50 and 1.60 for predicting no change"}}, "known_limit": "Against 12 measured cases on GaN and SiC, ten of this method's conduction edges were within about 0.8 eV, as often high as low. MgO's was about 3 eV too low, and that of an oxide of Al and Ti 1.5 eV too high. So a change in the barrier for electrons between insulators was no better than predicting none.", "caveats": ["By our own rule, a cell is partly crystallised if its cations' strongest Bragg peak is over half a perfect crystal's. Glassy ones have 0.15 to 0.4 of it, and some lie between.", "The hybrid's gaps of these glasses can miss those of real films by about 2 eV either way. Silica's is 9.9 eV against a measured 8.9 (Afanas'ev and Stesmans, 2000), and MgO's barriers on GaN are 2.3 eV for holes and 0.1 for electrons, against a measured 1.2 and 2.8 (Supardan and colleagues, 2019)."], "quench_ps": 13.8, "partly_crystallised": false, "strongest_bragg_peak_of_the_cations": 0.423, "barriers_ev": {"electrons": 1.897, "holes": 0.83}, "r2scan_gap_at_one_k_point_ev": 2.425, "largest_force_left_ev_angstrom": 0.175, "structure_from_learned_potential": {"lattice_angstrom": [[9.567, 5.524, 0.0], [-9.567, 5.524, 0.0], [0.0, 0.0, 48.708]], "sites_fractional": [["Ga", 0.0047, 0.5004, 0.5765], ["Ga", 0.1708, 0.8328, 0.5764], ["Ga", 0.0035, 0.001, 0.5751], ["Ga", 0.172, 0.3343, 0.5756], ["Ga", 0.3357, 0.6662, 0.5757], ["Ga", 0.3383, 0.1672, 0.5767], ["Ga", 0.5047, 0.4995, 0.575], ["Ga", 0.6713, 0.8353, 0.5747], ["Ga", 0.5029, 0.0002, 0.576], ["Ga", 0.6709, 0.3331, 0.5765], ["Ga", 0.8387, 0.6682, 0.5753], ["Ga", 0.8371, 0.1669, 0.5758], ["N", 0.1695, 0.6655, 0.5626], ["N", 0.3364, 0.0003, 0.5632], ["N", 0.1718, 0.1675, 0.563], ["N", 0.3378, 0.5006, 0.5627], ["N", 0.5024, 0.8335, 0.5629], ["N", 0.5051, 0.3334, 0.5627], ["N", 0.6711, 0.6677, 0.5626], ["N", 0.8363, 0.0014, 0.5621], ["N", 0.6697, 0.1665, 0.5631], ["N", 0.8374, 0.5, 0.5632], ["N", 0.005, 0.8346, 0.5628], ["N", 0.004, 0.3337, 0.5631], ["Ga", 0.1668, 0.6664, 0.5227], ["Ga", 0.3335, 0.0001, 0.523], ["Ga", 0.1677, 0.1669, 0.5228], ["Ga", 0.3338, 0.5002, 0.5226], ["Ga", 0.5, 0.8334, 0.5227], ["Ga", 0.5006, 0.333, 0.5227], ["Ga", 0.6673, 0.6667, 0.5225], ["Ga", 0.8338, 0.0004, 0.5223], ["Ga", 0.667, 0.1667, 0.5228], ["Ga", 0.8338, 0.4997, 0.5229], ["Ga", 0.0009, 0.8335, 0.5227], ["Ga", 0.0005, 0.3336, 0.5228], ["N", 0.0, 0.5, 0.5096], ["N", 0.1667, 0.8333, 0.5096], ["N", 0.0, 0.0, 0.5096], ["N", 0.1667, 0.3333, 0.5096], ["N", 0.3333, 0.6667, 0.5096], ["N", 0.3333, 0.1667, 0.5096], ["N", 0.5, 0.5, 0.5096], ["N", 0.6667, 0.8333, 0.5096], ["N", 0.5, 0.0, 0.5096], ["N", 0.6667, 0.3333, 0.5096], ["N", 0.8333, 0.6667, 0.5096], ["N", 0.8333, 0.1667, 0.5096], ["Ga", 0.0, 0.5, 0.4694], ["Ga", 0.1667, 0.8333, 0.4694], ["Ga", 0.0, 0.0, 0.4694], ["Ga", 0.1667, 0.3333, 0.4694], ["Ga", 0.3333, 0.6667, 0.4694], ["Ga", 0.3333, 0.1667, 0.4694], ["Ga", 0.5, 0.5, 0.4694], ["Ga", 0.6667, 0.8333, 0.4694], ["Ga", 0.5, 0.0, 0.4694], ["Ga", 0.6667, 0.3333, 0.4694], ["Ga", 0.8333, 0.6667, 0.4694], ["Ga", 0.8333, 0.1667, 0.4694], ["N", 0.1667, 0.6667, 0.4562], ["N", 0.3333, 1.0, 0.4562], ["N", 0.1667, 0.1667, 0.4562], ["N", 0.3333, 0.5, 0.4562], ["N", 0.5, 0.8333, 0.4562], ["N", 0.5, 0.3333, 0.4562], ["N", 0.6667, 0.6667, 0.4562], ["N", 0.8333, 1.0, 0.4562], ["N", 0.6667, 0.1667, 0.4562], ["N", 0.8333, 0.5, 0.4562], ["N", 0.0, 0.8333, 0.4562], ["N", 1.0, 0.3333, 0.4562], ["Ga", 0.1667, 0.6667, 0.4161], ["Ga", 0.3333, 1.0, 0.4161], ["Ga", 0.1667, 0.1667, 0.4161], ["Ga", 0.3333, 0.5, 0.4161], ["Ga", 0.5, 0.8333, 0.4161], ["Ga", 0.5, 0.3333, 0.4161], ["Ga", 0.6667, 0.6667, 0.4161], ["Ga", 0.8333, 1.0, 0.4161], ["Ga", 0.6667, 0.1667, 0.4161], ["Ga", 0.8333, 0.5, 0.4161], ["Ga", 0.0, 0.8333, 0.4161], ["Ga", 1.0, 0.3333, 0.4161], ["N", 0.0, 0.5, 0.4029], ["N", 0.1667, 0.8333, 0.4029], ["N", 0.0, 0.0, 0.4029], ["N", 0.1667, 0.3333, 0.4029], ["N", 0.3333, 0.6667, 0.4029], ["N", 0.3333, 0.1667, 0.4029], ["N", 0.5, 0.5, 0.4029], ["N", 0.6667, 0.8333, 0.4029], ["N", 0.5, 0.0, 0.4029], ["N", 0.6667, 0.3333, 0.4029], ["N", 0.8333, 0.6667, 0.4029], ["N", 0.8333, 0.1667, 0.4029], ["Ga", 0.0, 0.5, 0.3627], ["Ga", 0.1667, 0.8333, 0.3627], ["Ga", 0.0, 0.0, 0.3627], ["Ga", 0.1667, 0.3333, 0.3627], ["Ga", 0.3333, 0.6667, 0.3627], ["Ga", 0.3333, 0.1667, 0.3627], ["Ga", 0.5, 0.5, 0.3627], ["Ga", 0.6667, 0.8333, 0.3627], ["Ga", 0.5, 0.0, 0.3627], ["Ga", 0.6667, 0.3333, 0.3627], ["Ga", 0.8333, 0.6667, 0.3627], ["Ga", 0.8333, 0.1667, 0.3627], ["N", 0.1667, 0.6667, 0.3496], ["N", 0.3333, 1.0, 0.3496], ["N", 0.1667, 0.1667, 0.3496], ["N", 0.3333, 0.5, 0.3496], ["N", 0.5, 0.8333, 0.3496], ["N", 0.5, 0.3333, 0.3496], ["N", 0.6667, 0.6667, 0.3496], ["N", 0.8333, 1.0, 0.3496], ["N", 0.6667, 0.1667, 0.3496], ["N", 0.8333, 0.5, 0.3496], ["N", 0.0, 0.8333, 0.3496], ["N", 1.0, 0.3333, 0.3496], ["H", 0.3333, 1.0, 0.3287], ["H", 0.1667, 0.1667, 0.3287], ["H", 0.3333, 0.5, 0.3287], ["H", 0.5, 0.8333, 0.3287], ["H", 0.6667, 0.6667, 0.3287], ["H", 0.6667, 0.1667, 0.3287], ["H", 0.8333, 0.5, 0.3287], ["H", 0.0, 0.8333, 0.3287], ["H", 1.0, 0.3333, 0.3287], ["Ga", 0.9978, 0.5053, 0.9977], ["Ga", 0.168, 0.8373, 0.0014], ["Ga", 0.9996, 0.0049, 0.0009], ["Ga", 0.1633, 0.3365, 0.0005], ["Ga", 0.33, 0.6681, 0.0], ["Ga", 0.3328, 0.1705, 0.0004], ["Ga", 0.4949, 0.5028, 0.9989], ["Ga", 0.6662, 0.8371, 0.0065], ["Ga", 0.5017, 0.0082, 0.9986], ["Ga", 0.6662, 0.3391, 0.9999], ["Ga", 0.8313, 0.6681, 0.9996], ["Ga", 0.8322, 0.1724, 0.998], ["N", 0.1647, 0.6691, 0.0133], ["N", 0.3347, 0.0046, 0.0133], ["N", 0.1662, 0.1703, 0.0136], ["N", 0.3313, 0.5031, 0.0136], ["N", 0.4986, 0.8383, 0.0122], ["N", 0.499, 0.3382, 0.0128], ["N", 0.664, 0.6681, 0.0129], ["N", 0.8326, 0.0053, 0.0132], ["N", 0.6659, 0.1718, 0.013], ["N", 0.8321, 0.5036, 0.0131], ["N", 0.9981, 0.8358, 0.0131], ["N", 0.9971, 0.3383, 0.0123], ["Ga", 0.1656, 0.666, 0.0532], ["Ga", 0.3338, 0.0009, 0.0533], ["Ga", 0.1673, 0.1676, 0.0535], ["Ga", 0.3331, 0.5001, 0.0533], ["Ga", 0.4978, 0.834, 0.0536], ["Ga", 0.5002, 0.3338, 0.053], ["Ga", 0.6663, 0.6648, 0.0538], ["Ga", 0.8351, 0.0028, 0.0539], ["Ga", 0.6668, 0.1675, 0.0528], ["Ga", 0.8338, 0.5001, 0.053], ["Ga", 0.9998, 0.8333, 0.0533], ["Ga", 0.9995, 0.3345, 0.0526], ["N", 0.0, 0.5, 0.0665], ["N", 0.1667, 0.8333, 0.0665], ["N", 0.0, 0.0, 0.0665], ["N", 0.1667, 0.3333, 0.0665], ["N", 0.3333, 0.6667, 0.0665], ["N", 0.3333, 0.1667, 0.0665], ["N", 0.5, 0.5, 0.0665], ["N", 0.6667, 0.8333, 0.0665], ["N", 0.5, 0.0, 0.0665], ["N", 0.6667, 0.3333, 0.0665], ["N", 0.8333, 0.6667, 0.0665], ["N", 0.8333, 0.1667, 0.0665], ["Ga", 0.0, 0.5, 0.1066], ["Ga", 0.1667, 0.8333, 0.1066], ["Ga", 0.0, 0.0, 0.1066], ["Ga", 0.1667, 0.3333, 0.1066], ["Ga", 0.3333, 0.6667, 0.1066], ["Ga", 0.3333, 0.1667, 0.1066], ["Ga", 0.5, 0.5, 0.1066], ["Ga", 0.6667, 0.8333, 0.1066], ["Ga", 0.5, 0.0, 0.1066], ["Ga", 0.6667, 0.3333, 0.1066], ["Ga", 0.8333, 0.6667, 0.1066], ["Ga", 0.8333, 0.1667, 0.1066], ["N", 0.1667, 0.6667, 0.1198], ["N", 0.3333, 1.0, 0.1198], ["N", 0.1667, 0.1667, 0.1198], ["N", 0.3333, 0.5, 0.1198], ["N", 0.5, 0.8333, 0.1198], ["N", 0.5, 0.3333, 0.1198], ["N", 0.6667, 0.6667, 0.1198], ["N", 0.8333, 1.0, 0.1198], ["N", 0.6667, 0.1667, 0.1198], ["N", 0.8333, 0.5, 0.1198], ["N", 0.0, 0.8333, 0.1198], ["N", 1.0, 0.3333, 0.1198], ["Ga", 0.1667, 0.6667, 0.16], ["Ga", 0.3333, 1.0, 0.16], ["Ga", 0.1667, 0.1667, 0.16], ["Ga", 0.3333, 0.5, 0.16], ["Ga", 0.5, 0.8333, 0.16], ["Ga", 0.5, 0.3333, 0.16], ["Ga", 0.6667, 0.6667, 0.16], ["Ga", 0.8333, 1.0, 0.16], ["Ga", 0.6667, 0.1667, 0.16], ["Ga", 0.8333, 0.5, 0.16], ["Ga", 0.0, 0.8333, 0.16], ["Ga", 1.0, 0.3333, 0.16], ["N", 0.0, 0.5, 0.1731], ["N", 0.1667, 0.8333, 0.1731], ["N", 0.0, 0.0, 0.1731], ["N", 0.1667, 0.3333, 0.1731], ["N", 0.3333, 0.6667, 0.1731], ["N", 0.3333, 0.1667, 0.1731], ["N", 0.5, 0.5, 0.1731], ["N", 0.6667, 0.8333, 0.1731], ["N", 0.5, 0.0, 0.1731], ["N", 0.6667, 0.3333, 0.1731], ["N", 0.8333, 0.6667, 0.1731], ["N", 0.8333, 0.1667, 0.1731], ["Ga", 0.0, 0.5, 0.2133], ["Ga", 0.1667, 0.8333, 0.2133], ["Ga", 0.0, 0.0, 0.2133], ["Ga", 0.1667, 0.3333, 0.2133], ["Ga", 0.3333, 0.6667, 0.2133], ["Ga", 0.3333, 0.1667, 0.2133], ["Ga", 0.5, 0.5, 0.2133], ["Ga", 0.6667, 0.8333, 0.2133], ["Ga", 0.5, 0.0, 0.2133], ["Ga", 0.6667, 0.3333, 0.2133], ["Ga", 0.8333, 0.6667, 0.2133], ["Ga", 0.8333, 0.1667, 0.2133], ["N", 0.1667, 0.6667, 0.2264], ["N", 0.3333, 1.0, 0.2264], ["N", 0.1667, 0.1667, 0.2264], ["N", 0.3333, 0.5, 0.2264], ["N", 0.5, 0.8333, 0.2264], ["N", 0.5, 0.3333, 0.2264], ["N", 0.6667, 0.6667, 0.2264], ["N", 0.8333, 1.0, 0.2264], ["N", 0.6667, 0.1667, 0.2264], ["N", 0.8333, 0.5, 0.2264], ["N", 0.0, 0.8333, 0.2264], ["N", 1.0, 0.3333, 0.2264], ["H", 0.3333, 1.0, 0.2474], ["H", 0.1667, 0.1667, 0.2474], ["H", 0.3333, 0.5, 0.2474], ["H", 0.5, 0.8333, 0.2474], ["H", 0.6667, 0.6667, 0.2474], ["H", 0.6667, 0.1667, 0.2474], ["H", 0.8333, 0.5, 0.2474], ["H", 0.0, 0.8333, 0.2474], ["H", 1.0, 0.3333, 0.2474], ["O", 0.3541, 0.9911, 0.6613], ["Sc", 0.0122, 0.6801, 0.638], ["O", 0.5712, 0.6517, 0.786], ["O", 0.8273, 0.7089, 0.7565], ["O", 0.3554, 0.5098, 0.6588], ["O", 0.049, 0.2628, 0.7738], ["O", 0.2065, 0.5006, 0.7033], ["O", 0.6869, 0.1653, 0.6598], ["O", 0.6121, 0.1005, 0.7149], ["O", 0.0484, 0.7236, 0.8583], ["O", 0.1691, 0.6618, 0.6586], ["O", 0.2721, 0.5368, 0.7714], ["O", 0.9854, 0.6973, 0.9148], ["Sc", 0.4942, 0.36, 0.9374], ["Sc", 0.5078, 0.512, 0.8236], ["Sc", 0.6249, 0.3375, 0.8845], ["O", 0.6803, 0.6714, 0.6569], ["O", 0.675, 0.8377, 0.6132], ["Sc", 0.1481, 0.659, 0.7019], ["O", 0.0155, 0.3275, 0.6585], ["O", 0.1455, 0.9977, 0.919], ["Sc", 0.1684, 0.1702, 0.9413], ["O", 0.2474, 0.005, 0.8612], ["O", 0.811, 0.1668, 0.9615], ["Sc", 0.0101, 0.1642, 0.6359], ["Sc", 0.1747, 0.8698, 0.8282], ["Sc", 0.5149, 0.6684, 0.6354], ["Sc", 0.2077, 0.3758, 0.8023], ["Sc", 0.1765, 0.4983, 0.6387], ["O", 0.1119, 0.0505, 0.7618], ["O", 0.4885, 0.3329, 0.7469], ["Sc", 0.1767, 0.6756, 0.9392], ["Sc", 0.2904, 0.1656, 0.7377], ["O", 0.1354, 0.2079, 0.8289], ["Ba", 0.4951, 0.0783, 0.7853], ["O", 0.5075, 0.8194, 0.6584], ["O", 0.0784, 0.0761, 0.7091], ["Sc", 0.4397, 0.4764, 0.7559], ["O", 0.0437, 0.5571, 0.7355], ["Sc", 0.8456, 0.3364, 0.6393], ["O", 0.9973, 0.8454, 0.8098], ["Sc", 0.8406, 0.632, 0.8598], ["O", 0.7962, 0.3438, 0.9114], ["Sc", 0.6458, 0.8209, 0.7556], ["O", 0.8405, 0.9469, 0.7816], ["O", 0.835, 0.0069, 0.6602], ["Sc", 0.2997, 0.185, 0.8413], ["Sc", 0.349, 0.3318, 0.6378], ["O", 0.5038, 0.1889, 0.9155], ["Sc", 0.9676, 0.092, 0.7455], ["O", 0.5117, 0.5006, 0.6134], ["Sc", 0.3843, 0.7021, 0.796], ["Sc", 0.8481, 0.8418, 0.6365], ["O", 0.3442, 0.0103, 0.7475], ["Sc", 0.7975, 0.7499, 0.7936], ["O", 0.5186, 0.3391, 0.6576], ["O", 0.6803, 0.3322, 0.6149], ["O", 0.3166, 0.3338, 0.9194], ["O", 0.9942, 0.5364, 0.9604], ["Ba", 0.0183, 0.4477, 0.8781], ["O", 0.4885, 0.3471, 0.8512], ["O", 0.3486, 0.5536, 0.8265], ["O", 0.5061, 0.9989, 0.6147], ["Sc", 0.138, 0.2822, 0.695], ["Sc", 0.351, 0.018, 0.9375], ["O", 0.7753, 0.9556, 0.7253], ["Sc", 0.5, 0.1612, 0.6392], ["O", 0.8327, 0.6763, 0.9618], ["O", 0.2882, 0.8488, 0.9132], ["O", 0.1795, 0.3364, 0.6141], ["O", 0.0092, 0.4976, 0.615], ["O", 0.1763, 0.8134, 0.6136], ["Sc", 0.0053, 0.8419, 0.9462], ["O", 0.1882, 0.5372, 0.9151], ["O", 0.0052, 0.0075, 0.9632], ["Sc", 0.8304, 0.5211, 0.936], ["O", 0.8424, 0.5031, 0.6587], ["Sc", 0.1136, 0.425, 0.7434], ["O", 0.8455, 0.6718, 0.6137], ["O", 0.1783, 0.1925, 0.6604], ["O", 0.3329, 0.1746, 0.9615], ["O", 0.7937, 0.4446, 0.8598], ["Sc", 0.6808, 0.5036, 0.6376], ["Ba", 0.104, 0.7907, 0.7607], ["Sc", 0.0559, 0.0469, 0.7995], ["O", 0.4793, 0.5009, 0.9614], ["O", 0.6536, 0.4862, 0.9097], ["Ba", 0.6323, 0.3401, 0.7067], ["O", 0.1762, 0.849, 0.963], ["Sc", 0.399, 0.9799, 0.7104], ["O", 0.9874, 0.0033, 0.6125], ["Sc", 0.6718, 0.998, 0.6375], ["O", 0.3398, 0.6617, 0.6141], ["O", 0.8398, 0.168, 0.6142], ["Sc", 0.4099, 0.6433, 0.6963], ["Sc", 0.3014, 0.4877, 0.9404], ["O", 0.7188, 0.6421, 0.8317], ["O", 0.316, 0.6567, 0.9627], ["O", 0.9994, 0.8376, 0.6587], ["Sc", 0.1502, 0.8626, 0.8909], ["O", 0.1435, 0.8412, 0.7055], ["O", 0.277, 0.7985, 0.8064], ["Sc", 0.1753, 0.0079, 0.6803], ["O", 0.5331, 0.6464, 0.727], ["O", 0.2637, 0.0631, 0.8091], ["Ba", 0.8424, 0.7732, 0.7055], ["O", 0.3544, 0.7764, 0.7094], ["Sc", 0.3378, 0.8333, 0.6385], ["Sc", 0.7726, 0.0958, 0.6989], ["O", 0.5236, 0.8698, 0.7743], ["O", 0.5037, 0.0297, 0.961], ["O", 0.2547, 0.3365, 0.7317], ["O", 0.1619, 0.3269, 0.9627], ["O", 0.3799, 0.37, 0.7956], ["O", 0.6677, 0.3553, 0.9613], ["Sc", 0.6823, 0.1982, 0.9408], ["O", 0.3617, 0.184, 0.6143], ["O", 0.3569, 0.1406, 0.7014], ["O", 0.9581, 0.2384, 0.7174]]}, "structure_after_r2scan": {"lattice_angstrom": [[9.567, 5.524, 0.0], [-9.567, 5.524, 0.0], [0.0, 0.0, 48.708]], "sites_fractional": [["Ga", 0.0021, 0.4983, 0.5765], ["Ga", 0.1683, 0.8306, 0.5765], ["Ga", 0.0008, 0.9988, 0.5753], ["Ga", 0.1694, 0.3318, 0.5757], ["Ga", 0.3332, 0.664, 0.5758], ["Ga", 0.3359, 0.1652, 0.5768], ["Ga", 0.5022, 0.4973, 0.5753], ["Ga", 0.669, 0.8334, 0.5748], ["Ga", 0.5003, 0.9981, 0.5761], ["Ga", 0.6684, 0.3311, 0.5766], ["Ga", 0.836, 0.666, 0.5755], ["Ga", 0.8345, 0.165, 0.5759], ["N", 0.1673, 0.6636, 0.5626], ["N", 0.3341, 0.9983, 0.5633], ["N", 0.1695, 0.1654, 0.5631], ["N", 0.3355, 0.4984, 0.5628], ["N", 0.5002, 0.8317, 0.5629], ["N", 0.5029, 0.3315, 0.5628], ["N", 0.6688, 0.6657, 0.5627], ["N", 0.8342, 0.9997, 0.5621], ["N", 0.6673, 0.1647, 0.5631], ["N", 0.8352, 0.4982, 0.5633], ["N", 0.0026, 0.8326, 0.5629], ["N", 0.0019, 0.3318, 0.5631], ["Ga", 0.1665, 0.6662, 0.5229], ["Ga", 0.3333, 0.9999, 0.5231], ["Ga", 0.1674, 0.1666, 0.523], ["Ga", 0.3335, 0.4999, 0.5228], ["Ga", 0.4998, 0.8333, 0.5228], ["Ga", 0.5005, 0.3329, 0.5229], ["Ga", 0.667, 0.6665, 0.5227], ["Ga", 0.8335, 0.0003, 0.5225], ["Ga", 0.6667, 0.1665, 0.523], ["Ga", 0.8336, 0.4995, 0.5231], ["Ga", 0.0006, 0.8333, 0.5229], ["Ga", 0.0003, 0.3334, 0.523], ["N", 0.0, 0.5, 0.5096], ["N", 0.1667, 0.8333, 0.5096], ["N", 0.0, 0.0, 0.5096], ["N", 0.1667, 0.3333, 0.5096], ["N", 0.3333, 0.6667, 0.5096], ["N", 0.3333, 0.1667, 0.5096], ["N", 0.5, 0.5, 0.5096], ["N", 0.6667, 0.8333, 0.5096], ["N", 0.5, 0.0, 0.5096], ["N", 0.6667, 0.3333, 0.5096], ["N", 0.8333, 0.6667, 0.5096], ["N", 0.8333, 0.1667, 0.5096], ["Ga", 0.0, 0.5, 0.4694], ["Ga", 0.1667, 0.8333, 0.4694], ["Ga", 0.0, 0.0, 0.4694], ["Ga", 0.1667, 0.3333, 0.4694], ["Ga", 0.3333, 0.6667, 0.4694], ["Ga", 0.3333, 0.1667, 0.4694], ["Ga", 0.5, 0.5, 0.4694], ["Ga", 0.6667, 0.8333, 0.4694], ["Ga", 0.5, 0.0, 0.4694], ["Ga", 0.6667, 0.3333, 0.4694], ["Ga", 0.8333, 0.6667, 0.4694], ["Ga", 0.8333, 0.1667, 0.4694], ["N", 0.1667, 0.6667, 0.4562], ["N", 0.3333, 1.0, 0.4562], ["N", 0.1667, 0.1667, 0.4562], ["N", 0.3333, 0.5, 0.4562], ["N", 0.5, 0.8333, 0.4562], ["N", 0.5, 0.3333, 0.4562], ["N", 0.6667, 0.6667, 0.4562], ["N", 0.8333, 1.0, 0.4562], ["N", 0.6667, 0.1667, 0.4562], ["N", 0.8333, 0.5, 0.4562], ["N", 0.0, 0.8333, 0.4562], ["N", 1.0, 0.3333, 0.4562], ["Ga", 0.1667, 0.6667, 0.4161], ["Ga", 0.3333, 1.0, 0.4161], ["Ga", 0.1667, 0.1667, 0.4161], ["Ga", 0.3333, 0.5, 0.4161], ["Ga", 0.5, 0.8333, 0.4161], ["Ga", 0.5, 0.3333, 0.4161], ["Ga", 0.6667, 0.6667, 0.4161], ["Ga", 0.8333, 1.0, 0.4161], ["Ga", 0.6667, 0.1667, 0.4161], ["Ga", 0.8333, 0.5, 0.4161], ["Ga", 0.0, 0.8333, 0.4161], ["Ga", 1.0, 0.3333, 0.4161], ["N", 0.0, 0.5, 0.4029], ["N", 0.1667, 0.8333, 0.4029], ["N", 0.0, 0.0, 0.4029], ["N", 0.1667, 0.3333, 0.4029], ["N", 0.3333, 0.6667, 0.4029], ["N", 0.3333, 0.1667, 0.4029], ["N", 0.5, 0.5, 0.4029], ["N", 0.6667, 0.8333, 0.4029], ["N", 0.5, 0.0, 0.4029], ["N", 0.6667, 0.3333, 0.4029], ["N", 0.8333, 0.6667, 0.4029], ["N", 0.8333, 0.1667, 0.4029], ["Ga", 0.0, 0.5, 0.3627], ["Ga", 0.1667, 0.8333, 0.3627], ["Ga", 0.0, 0.0, 0.3627], ["Ga", 0.1667, 0.3333, 0.3627], ["Ga", 0.3333, 0.6667, 0.3627], ["Ga", 0.3333, 0.1667, 0.3627], ["Ga", 0.5, 0.5, 0.3627], ["Ga", 0.6667, 0.8333, 0.3627], ["Ga", 0.5, 0.0, 0.3627], ["Ga", 0.6667, 0.3333, 0.3627], ["Ga", 0.8333, 0.6667, 0.3627], ["Ga", 0.8333, 0.1667, 0.3627], ["N", 0.1667, 0.6667, 0.3496], ["N", 0.3333, 1.0, 0.3496], ["N", 0.1667, 0.1667, 0.3496], ["N", 0.3333, 0.5, 0.3496], ["N", 0.5, 0.8333, 0.3496], ["N", 0.5, 0.3333, 0.3496], ["N", 0.6667, 0.6667, 0.3496], ["N", 0.8333, 1.0, 0.3496], ["N", 0.6667, 0.1667, 0.3496], ["N", 0.8333, 0.5, 0.3496], ["N", 0.0, 0.8333, 0.3496], ["N", 1.0, 0.3333, 0.3496], ["H", 0.3333, 1.0, 0.3287], ["H", 0.1667, 0.1667, 0.3287], ["H", 0.3333, 0.5, 0.3287], ["H", 0.5, 0.8333, 0.3287], ["H", 0.6667, 0.6667, 0.3287], ["H", 0.6667, 0.1667, 0.3287], ["H", 0.8333, 0.5, 0.3287], ["H", 0.0, 0.8333, 0.3287], ["H", 1.0, 0.3333, 0.3287], ["Ga", 0.9971, 0.5025, 0.9981], ["Ga", 0.1685, 0.8352, 0.0015], ["Ga", 0.9995, 0.0027, 0.0009], ["Ga", 0.1628, 0.3335, 0.0003], ["Ga", 0.3293, 0.665, 0.0001], ["Ga", 0.3323, 0.168, 0.0003], ["Ga", 0.4943, 0.5006, 0.999], ["Ga", 0.666, 0.8355, 0.0063], ["Ga", 0.5016, 0.0063, 0.9987], ["Ga", 0.666, 0.3367, 1.0], ["Ga", 0.831, 0.6659, 0.9997], ["Ga", 0.8316, 0.1703, 0.9977], ["N", 0.1646, 0.6669, 0.0135], ["N", 0.3349, 0.0031, 0.0134], ["N", 0.1662, 0.1681, 0.0137], ["N", 0.3306, 0.5003, 0.0137], ["N", 0.4981, 0.8361, 0.0123], ["N", 0.4987, 0.336, 0.0128], ["N", 0.6637, 0.6666, 0.0129], ["N", 0.8326, 0.0036, 0.0131], ["N", 0.6659, 0.17, 0.0131], ["N", 0.8316, 0.5016, 0.0133], ["N", 0.9982, 0.8338, 0.0132], ["N", 0.9969, 0.3356, 0.0124], ["Ga", 0.1655, 0.6658, 0.0531], ["Ga", 0.3339, 0.0008, 0.0532], ["Ga", 0.1674, 0.1675, 0.0534], ["Ga", 0.3328, 0.4996, 0.0532], ["Ga", 0.4977, 0.8339, 0.0535], ["Ga", 0.5001, 0.3335, 0.0529], ["Ga", 0.6663, 0.6647, 0.0536], ["Ga", 0.835, 0.0027, 0.0537], ["Ga", 0.6668, 0.1674, 0.0528], ["Ga", 0.8336, 0.4998, 0.053], ["Ga", 0.9998, 0.8331, 0.0532], ["Ga", 0.9994, 0.3341, 0.0525], ["N", 0.0, 0.5, 0.0665], ["N", 0.1667, 0.8333, 0.0665], ["N", 0.0, 0.0, 0.0665], ["N", 0.1667, 0.3333, 0.0665], ["N", 0.3333, 0.6667, 0.0665], ["N", 0.3333, 0.1667, 0.0665], ["N", 0.5, 0.5, 0.0665], ["N", 0.6667, 0.8333, 0.0665], ["N", 0.5, 0.0, 0.0665], ["N", 0.6667, 0.3333, 0.0665], ["N", 0.8333, 0.6667, 0.0665], ["N", 0.8333, 0.1667, 0.0665], ["Ga", 0.0, 0.5, 0.1066], ["Ga", 0.1667, 0.8333, 0.1066], ["Ga", 0.0, 0.0, 0.1066], ["Ga", 0.1667, 0.3333, 0.1066], ["Ga", 0.3333, 0.6667, 0.1066], ["Ga", 0.3333, 0.1667, 0.1066], ["Ga", 0.5, 0.5, 0.1066], ["Ga", 0.6667, 0.8333, 0.1066], ["Ga", 0.5, 0.0, 0.1066], ["Ga", 0.6667, 0.3333, 0.1066], ["Ga", 0.8333, 0.6667, 0.1066], ["Ga", 0.8333, 0.1667, 0.1066], ["N", 0.1667, 0.6667, 0.1198], ["N", 0.3333, 1.0, 0.1198], ["N", 0.1667, 0.1667, 0.1198], ["N", 0.3333, 0.5, 0.1198], ["N", 0.5, 0.8333, 0.1198], ["N", 0.5, 0.3333, 0.1198], ["N", 0.6667, 0.6667, 0.1198], ["N", 0.8333, 1.0, 0.1198], ["N", 0.6667, 0.1667, 0.1198], ["N", 0.8333, 0.5, 0.1198], ["N", 0.0, 0.8333, 0.1198], ["N", 1.0, 0.3333, 0.1198], ["Ga", 0.1667, 0.6667, 0.16], ["Ga", 0.3333, 1.0, 0.16], ["Ga", 0.1667, 0.1667, 0.16], ["Ga", 0.3333, 0.5, 0.16], ["Ga", 0.5, 0.8333, 0.16], ["Ga", 0.5, 0.3333, 0.16], ["Ga", 0.6667, 0.6667, 0.16], ["Ga", 0.8333, 1.0, 0.16], ["Ga", 0.6667, 0.1667, 0.16], ["Ga", 0.8333, 0.5, 0.16], ["Ga", 0.0, 0.8333, 0.16], ["Ga", 1.0, 0.3333, 0.16], ["N", 0.0, 0.5, 0.1731], ["N", 0.1667, 0.8333, 0.1731], ["N", 0.0, 0.0, 0.1731], ["N", 0.1667, 0.3333, 0.1731], ["N", 0.3333, 0.6667, 0.1731], ["N", 0.3333, 0.1667, 0.1731], ["N", 0.5, 0.5, 0.1731], ["N", 0.6667, 0.8333, 0.1731], ["N", 0.5, 0.0, 0.1731], ["N", 0.6667, 0.3333, 0.1731], ["N", 0.8333, 0.6667, 0.1731], ["N", 0.8333, 0.1667, 0.1731], ["Ga", 0.0, 0.5, 0.2133], ["Ga", 0.1667, 0.8333, 0.2133], ["Ga", 0.0, 0.0, 0.2133], ["Ga", 0.1667, 0.3333, 0.2133], ["Ga", 0.3333, 0.6667, 0.2133], ["Ga", 0.3333, 0.1667, 0.2133], ["Ga", 0.5, 0.5, 0.2133], ["Ga", 0.6667, 0.8333, 0.2133], ["Ga", 0.5, 0.0, 0.2133], ["Ga", 0.6667, 0.3333, 0.2133], ["Ga", 0.8333, 0.6667, 0.2133], ["Ga", 0.8333, 0.1667, 0.2133], ["N", 0.1667, 0.6667, 0.2264], ["N", 0.3333, 1.0, 0.2264], ["N", 0.1667, 0.1667, 0.2264], ["N", 0.3333, 0.5, 0.2264], ["N", 0.5, 0.8333, 0.2264], ["N", 0.5, 0.3333, 0.2264], ["N", 0.6667, 0.6667, 0.2264], ["N", 0.8333, 1.0, 0.2264], ["N", 0.6667, 0.1667, 0.2264], ["N", 0.8333, 0.5, 0.2264], ["N", 0.0, 0.8333, 0.2264], ["N", 1.0, 0.3333, 0.2264], ["H", 0.3333, 1.0, 0.2474], ["H", 0.1667, 0.1667, 0.2474], ["H", 0.3333, 0.5, 0.2474], ["H", 0.5, 0.8333, 0.2474], ["H", 0.6667, 0.6667, 0.2474], ["H", 0.6667, 0.1667, 0.2474], ["H", 0.8333, 0.5, 0.2474], ["H", 0.0, 0.8333, 0.2474], ["H", 1.0, 0.3333, 0.2474], ["O", 0.3488, 0.9852, 0.6615], ["Sc", 0.0064, 0.6748, 0.638], ["O", 0.5515, 0.6296, 0.7842], ["O", 0.8167, 0.6795, 0.7556], ["O", 0.3497, 0.5052, 0.6583], ["O", 0.0231, 0.2489, 0.7732], ["O", 0.197, 0.487, 0.7033], ["O", 0.6791, 0.1603, 0.6596], ["O", 0.6006, 0.086, 0.7146], ["O", 0.0563, 0.7013, 0.8599], ["O", 0.1636, 0.6554, 0.6585], ["O", 0.2575, 0.5129, 0.7712], ["O", 0.9958, 0.6892, 0.9174], ["Sc", 0.4924, 0.3532, 0.9379], ["Sc", 0.485, 0.4799, 0.8239], ["Sc", 0.6274, 0.3378, 0.8848], ["O", 0.6741, 0.6667, 0.657], ["O", 0.6699, 0.8337, 0.6131], ["Sc", 0.1396, 0.6473, 0.7015], ["O", 0.009, 0.3224, 0.6583], ["O", 0.1446, 0.9894, 0.9191], ["Sc", 0.1672, 0.1638, 0.9411], ["O", 0.2391, 0.987, 0.8608], ["O", 0.8084, 0.1614, 0.9613], ["Sc", 0.0033, 0.1589, 0.636], ["Sc", 0.1694, 0.8429, 0.8292], ["Sc", 0.51, 0.6644, 0.6353], ["Sc", 0.1871, 0.346, 0.8012], ["Sc", 0.1702, 0.4924, 0.6386], ["O", 0.0981, 0.0363, 0.7631], ["O", 0.4741, 0.3167, 0.7468], ["Sc", 0.1725, 0.6681, 0.9394], ["Sc", 0.2767, 0.1486, 0.7382], ["O", 0.114, 0.1723, 0.8273], ["Ba", 0.4823, 0.0582, 0.7849], ["O", 0.5031, 0.8168, 0.6579], ["O", 0.0686, 0.0614, 0.7096], ["Sc", 0.4223, 0.4583, 0.7554], ["O", 0.0335, 0.545, 0.7352], ["Sc", 0.8397, 0.3313, 0.6397], ["O", 0.9687, 0.792, 0.8136], ["Sc", 0.8538, 0.6251, 0.8476], ["O", 0.7914, 0.3401, 0.9107], ["Sc", 0.6266, 0.801, 0.7542], ["O", 0.8291, 0.9174, 0.7816], ["O", 0.8287, 0.0022, 0.6602], ["Sc", 0.2846, 0.1598, 0.8398], ["Sc", 0.3427, 0.3259, 0.6382], ["O", 0.5033, 0.1836, 0.9155], ["Sc", 0.9552, 0.0774, 0.7464], ["O", 0.5069, 0.4961, 0.6135], ["Sc", 0.3722, 0.6759, 0.7958], ["Sc", 0.8423, 0.8372, 0.6368], ["O", 0.3312, 0.9949, 0.7473], ["Sc", 0.7715, 0.7164, 0.7913], ["O", 0.512, 0.3331, 0.6578], ["O", 0.6754, 0.3291, 0.6149], ["O", 0.3148, 0.3271, 0.9197], ["O", 0.9908, 0.5271, 0.961], ["Ba", 0.0157, 0.4462, 0.8781], ["O", 0.4709, 0.3239, 0.8505], ["O", 0.3247, 0.5207, 0.8259], ["O", 0.5001, 0.9948, 0.6146], ["Sc", 0.1253, 0.2672, 0.6955], ["Sc", 0.3505, 0.0126, 0.9373], ["O", 0.7637, 0.9408, 0.7257], ["Sc", 0.4944, 0.1557, 0.6394], ["O", 0.8323, 0.672, 0.9621], ["O", 0.2907, 0.8432, 0.9136], ["O", 0.1737, 0.3304, 0.6141], ["O", 0.0036, 0.4928, 0.6149], ["O", 0.1708, 0.8085, 0.6137], ["Sc", 0.0058, 0.8367, 0.9465], ["O", 0.1863, 0.5306, 0.9155], ["O", 0.0057, 0.0029, 0.9634], ["Sc", 0.8288, 0.5159, 0.9362], ["O", 0.8373, 0.4991, 0.6589], ["Sc", 0.0979, 0.4091, 0.743], ["O", 0.8396, 0.6671, 0.6138], ["O", 0.1706, 0.1846, 0.6608], ["O", 0.3311, 0.1682, 0.9617], ["O", 0.7894, 0.4376, 0.8573], ["Sc", 0.6749, 0.4985, 0.6381], ["Ba", 0.0954, 0.7727, 0.7606], ["Sc", 0.0348, 0.0053, 0.8008], ["O", 0.478, 0.4958, 0.9617], ["O", 0.6496, 0.4783, 0.9113], ["Ba", 0.6202, 0.327, 0.7069], ["O", 0.1764, 0.8444, 0.9635], ["Sc", 0.3873, 0.9669, 0.7097], ["O", 0.9812, 0.9985, 0.6126], ["Sc", 0.6652, 0.9931, 0.6374], ["O", 0.3349, 0.6573, 0.614], ["O", 0.8339, 0.1638, 0.6142], ["Sc", 0.3988, 0.6297, 0.696], ["Sc", 0.3004, 0.4824, 0.9403], ["O", 0.692, 0.6144, 0.8291], ["O", 0.3139, 0.6497, 0.963], ["O", 0.9926, 0.831, 0.6587], ["Sc", 0.1482, 0.8487, 0.8915], ["O", 0.1367, 0.8297, 0.7052], ["O", 0.2669, 0.7729, 0.8063], ["Sc", 0.1664, 0.9992, 0.6803], ["O", 0.5187, 0.6289, 0.7267], ["O", 0.2377, 0.0255, 0.8084], ["Ba", 0.8362, 0.7594, 0.7053], ["O", 0.3459, 0.7645, 0.7091], ["Sc", 0.332, 0.8276, 0.6386], ["Sc", 0.7612, 0.0805, 0.6989], ["O", 0.5092, 0.8497, 0.7744], ["O", 0.5034, 0.0265, 0.9612], ["O", 0.237, 0.3179, 0.7325], ["O", 0.1614, 0.3203, 0.9629], ["O", 0.36, 0.3401, 0.7955], ["O", 0.6666, 0.3491, 0.9615], ["Sc", 0.6793, 0.1926, 0.9405], ["O", 0.3564, 0.1797, 0.6143], ["O", 0.3463, 0.1292, 0.7018], ["O", 0.9457, 0.2229, 0.7172]]}, "definitions": "The barrier for holes is the channel's valence edge less the insulator's, and that for electrons is the insulator's conduction edge less the channel's. By our own rule, the glass's valence edge passes over one filled level for every 20 anions, which in oxides usually puts it 0.2 to 0.7 eV under the highest, and with nitrogen can put it further. Its conduction edge passes over up to as many empty levels that are spread over fewer than ten atoms.", "run_times": ["r²SCAN and HSE06 on the channel's crystal (4 atoms): 11 s on 16 vCPUs (Intel Xeon).", "melt, quench and vibrations of the glass with PET-MAD, 6 runs (103 atoms): 1,893 to 2,039 s each on 4 vCPUs (AMD EPYC).", "r²SCAN relaxation of the glass in the DFT code, 6 runs (103 atoms): 103 to 408 s each on 16 vCPUs (AMD EPYC).", "levels of the glass in the DFT code, once with HSE06 and twice with dielectric-dependent PBE0, 6 runs (103 atoms): 281 to 485 s each on 16 vCPUs (AMD EPYC).", "melt and quench of the insulator on the channel with PET-MAD, 10 runs (287 atoms): 832 to 2,219 s each on 16 vCPUs (AMD EPYC, Intel Xeon).", "r²SCAN relaxation of the stack in the DFT code, 10 runs (377 atoms): 445 to 1,213 s each on 16 vCPUs (AMD EPYC, Intel Xeon)."]}